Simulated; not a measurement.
{"formula": "Ta5Nb4In2", "space_group": "C2/m", "property": "relaxed structure and formation energy", "method": {"name": "r²SCAN", "program": "dft", "known_error": "On alloys and other crystals with few anions or none in our tests, it missed measured formation enthalpies by 0.05 eV per atom and volumes by 1.5% on average. Its competing phases and elements may have used any of our builds. Put on one zero, their energies agreed within 0.13 meV per atom in nine of ten, but about one magnetic run in fifty ended in another state."}, "notes": ["A learned potential took the relaxation's first steps, and DFT finished it. No distortion of lower symmetry was looked for, except any that an order of spins or orbitals brings, so the crystal may be unstable against one.", "The values with spin–orbit coupling rest on a further run, with no atom moved. All the others leave it out.", "The hull is built from a list of measured and predicted phases of these elements, in the same method. Most of those were relaxed by a learned potential and then loosely by DFT, which in a few left the potential's cell as it was.", "In our tests the cohesive energies of 22 transition metals missed by 0.4 eV per atom on average, and a compound carries its elements' errors in proportion.", "The states at the Fermi level are averaged over about 0.1 eV.", "A label such as Ta1 counts that element's sites, in the structure's order.", "The formation energy is relative to bcc Ta, bcc Nb and tetragonal In.", "Our list of phases has no other structure of this formula, so none was compared."], "values": {"formation_energy_eV_per_atom": 0.023, "energy_above_hull_meV_per_atom": 79, "cohesive_energy_eV_per_atom": 6.37, "band_gap_eV": 0.0, "states_at_fermi_level_per_eV_per_atom": 0.96, "unenhanced_sommerfeld_coefficient_mJ_per_K2_per_mol_of_atoms": 2.25, "density_g_per_cm3": 12.22, "volume_Å3_per_atom": 18.61, "magnetic_order": "none", "formation_energy_with_spin_orbit_eV_per_atom": 0.019, "band_gap_with_spin_orbit_eV": 0.0, "states_at_fermi_level_with_spin_orbit_per_eV_per_atom": 0.96, "dimensions_of_bonding": 3, "is_polar": false, "nearest_neighbours_Å": {"Ta–Nb": 2.79, "Ta–Ta": 2.84, "Ta–In": 2.93}, "neighbours": {"Ta1": "6 Nb (4 at 2.79 and 2 at 3.35 Å), 4 In at 2.93 Å and 4 Ta (2 at 3.32 and 2 at 3.49 Å)", "Ta2": "5 Nb (2 at 2.82, 2 at 2.92 and 1 at 3.39 Å), 6 Ta at 2.90 to 3.49 Å and 3 In (2 at 2.96 and 1 at 3.18 Å)", "Ta3": "8 Ta at 2.84 to 3.49 Å, 5 Nb (2 at 2.85, 2 at 2.90 and 1 at 3.24 Å) and 1 In at 3.22 Å", "Nb1": "8 Ta (6 at 2.82 to 2.90 and 2 at 3.24 to 3.39 Å), 2 In at 2.94 Å and 4 Nb (1 at 3.09, 1 at 3.41 and 2 at 3.49 Å)", "Nb2": "5 Ta (2 at 2.79, 2 at 2.92 and 1 at 3.35 Å), 5 Nb (2 at 2.90, 1 at 3.41 and 2 at 3.49 Å) and 4 In (2 at 2.97, 1 at 3.19 and 1 at 3.24 Å)", "In": "6 Ta at 2.93 to 3.22 Å, 6 Nb at 2.94 to 3.24 Å and 2 In at 3.49 Å"}, "lowest_mixture_of_other_formulas": [{"formula": "Ta", "space_group": "P-42_1m", "share_of_atoms": 0.455, "formation_energy_eV_per_atom": -0.01, "lies_below_the_elements_reference": true, "structure_is_from": "the Materials Project"}, {"formula": "Nb3In", "space_group": "P4/mmm", "share_of_atoms": 0.448, "formation_energy_eV_per_atom": -0.085, "structure_is_from": "Alexandria"}, {"formula": "Nb2In5", "space_group": "P4/mbm", "share_of_atoms": 0.098, "formation_energy_eV_per_atom": -0.135, "structure_is_by_analogy": true}], "energy_above_that_mixture_meV_per_atom": 79}, "structure": {"cell": {"a": 10.315, "b": 3.486, "c": 11.876, "beta": 106.51}, "sites": [["Ta", "2a", 0, 0, 0], ["Ta", "4i", 0.194, 0, 0.2761], ["Ta", "4i", 0.3609, 0, 0.5472], ["Nb", "4i", 0.0868, 0, 0.6296], ["Nb", "4i", 0.2831, 0, 0.9145], ["In", "4i", 0.4548, 0, 0.184]], "relaxed_in": "r²SCAN", "before_relaxation": {"source": "a calculated one from the Alexandria database", "space_group": "C2/m", "cell": {"a": 10.411, "b": 3.494, "c": 11.891, "beta": 106.5}, "sites": [["Ta", "2a", 0, 0, 0], ["Ta", "4i", 0.1932, 0, 0.2765], ["Ta", "4i", 0.3614, 0, 0.5476], ["Nb", "4i", 0.0887, 0, 0.6289], ["Nb", "4i", 0.2844, 0, 0.9152], ["In", "4i", 0.4536, 0, 0.1844]]}}, "notes_on_the_results": {"notes": ["No lower state came from starting with parallel or opposed spins."]}, "run_times": {"relaxation_and_ground_state": ["The learned potential PET-MAD, first guess at the structure, which DFT may not use (11 atoms): 14 s on 4 vCPUs (AMD EPYC).", "r²SCAN single point, 3 runs (11 atoms): from 22 s (180 k-points, light settings) to 26 s (54 k-points, spin-polarised) on 4 vCPUs (Intel Xeon), summing to 70 s.", "r²SCAN single point, 18 runs: from 6 s (11 atoms, 180 k-points, spin-polarised, light settings) to 36 s (22 atoms, 90 k-points, spin-polarised, light settings) on 16 vCPUs, summing to 5.7 min.", "r²SCAN relaxation (11 atoms, 225 k-points, 6 steps): 19 s on 16 vCPUs (Intel Xeon).", "r²SCAN single point with band energies (11 atoms, 240 k-points, bands at 314 k-points): 10 s on 16 vCPUs (AMD EPYC).", "r²SCAN single point with density of states (11 atoms, 108 k-points, 864-point k-mesh for the density of states): 9 s on 16 vCPUs (AMD EPYC).", "r²SCAN+SOC single point with density of states (11 atoms, 108 k-points, 864-point k-mesh for the density of states): 60 s on 16 vCPUs (Intel Xeon).", "Together these used 2.1 vCPU-hours."]}}